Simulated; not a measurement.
{"material": "amorphous Ba₂Ga₂O₅ on 4H-SiC", "family": "amorphous insulators on GaN and silicon carbide", "design": {"channel": "4H-SiC", "host": "Ba", "guest": "Ga", "share": 0.5, "nitrogen": 0}, "what": "one periodic stack of amorphous Ba₂Ga₂O₅ and 4H-SiC(0001), with two interfaces", "formula": "Ba22Ga22C120H24O67Si120", "method": "Quenched from the melt with the learned potential PET-MAD, and partly relaxed in r²SCAN with the channel's inner planes held. The barriers use this stack's line-up, HSE06 edges for the channel, and dielectric-dependent PBE0 edges for the vibrating glass. The channel is two mirrored halves, whose backs are capped with hydrogen and face each other across a gap.", "check_against_measurements": {"summary": "Barriers for holes were compared with 18 photoemission values from three groups, mostly of simple oxides on GaN. A change of insulator within one group's values was 0.63 eV off, against 1.03 eV for predicting no change, but among the metal oxides alone it was hardly better than predicting no change. Barriers for electrons failed the same check (1.6 eV off, no better than no change), and oxynitrides, the interface's own dipole and the other properties are unchecked.", "properties": {"barrier for holes": {"bar": "missed, with an error in a change of 0.63 eV, where 0.5 was allowed and predicting no change gives 1.03", "least_change_taken_as_resolved": "0.65 eV"}}, "failed": {"barrier for electrons": "an error in a change of 1.63 eV, against a bar of 0.50 and 1.60 for predicting no change"}}, "known_limit": "Against 12 measured cases on GaN and SiC, ten of this method's conduction edges were within about 0.8 eV, as often high as low. MgO's was about 3 eV too low, and that of an oxide of Al and Ti 1.5 eV too high. So a change in the barrier for electrons between insulators was no better than predicting none.", "caveats": ["By our own rule, a cell is partly crystallised if its cations' strongest Bragg peak is over half a perfect crystal's. Glassy ones have 0.15 to 0.4 of it, and some lie between.", "The hybrid's gaps of these glasses can miss those of real films by about 2 eV either way. Silica's is 9.9 eV against a measured 8.9 (Afanas'ev and Stesmans, 2000), and MgO's barriers on GaN are 2.3 eV for holes and 0.1 for electrons, against a measured 1.2 and 2.8 (Supardan and colleagues, 2019)."], "quench_ps": 13.8, "partly_crystallised": false, "strongest_bragg_peak_of_the_cations": 0.167, "barriers_ev": {"electrons": -0.773, "holes": 2.754}, "r2scan_gap_at_one_k_point_ev": 0.986, "largest_force_left_ev_angstrom": 0.121, "structure_from_learned_potential": {"lattice_angstrom": [[9.228, 5.328, 0.0], [-9.228, 5.328, 0.0], [0.0, 0.0, 49.609]], "sites_fractional": [["Si", 0.9969, 0.5007, 0.5528], ["Si", 0.1698, 0.8391, 0.5529], ["Si", 0.9979, 0.0004, 0.553], ["Si", 0.1633, 0.3328, 0.553], ["Si", 0.3312, 0.6685, 0.5528], ["Si", 0.332, 0.1694, 0.552], ["Si", 0.4974, 0.5, 0.5525], ["Si", 0.6638, 0.8319, 0.5518], ["Si", 0.4982, 0.0005, 0.5533], ["Si", 0.6623, 0.3348, 0.5531], ["Si", 0.8263, 0.6651, 0.5532], ["Si", 0.8312, 0.1619, 0.553], ["C", 0.165, 0.6683, 0.5401], ["C", 0.3348, 0.0041, 0.5395], ["C", 0.1643, 0.1672, 0.5401], ["C", 0.3303, 0.5003, 0.5403], ["C", 0.4978, 0.834, 0.5401], ["C", 0.4974, 0.3347, 0.5393], ["C", 0.6624, 0.6656, 0.5393], ["C", 0.8313, 0.9972, 0.5393], ["C", 0.6655, 0.1674, 0.5407], ["C", 0.8308, 0.5003, 0.5403], ["C", 0.9979, 0.8328, 0.5408], ["C", 0.9974, 0.3328, 0.5402], ["Si", 0.1663, 0.6669, 0.502], ["Si", 0.3339, 0.0009, 0.5018], ["Si", 0.1661, 0.1668, 0.5018], ["Si", 0.3327, 0.5, 0.502], ["Si", 0.4994, 0.8335, 0.5018], ["Si", 0.4996, 0.3335, 0.5016], ["Si", 0.666, 0.6664, 0.5016], ["Si", 0.8331, 0.9994, 0.5017], ["Si", 0.6664, 0.1668, 0.5023], ["Si", 0.833, 0.5, 0.5021], ["Si", 0.9994, 0.8331, 0.5023], ["Si", 0.9995, 0.3332, 0.5021], ["C", 0.1667, 0.5, 0.4891], ["C", 0.3333, 0.8333, 0.4891], ["C", 0.1667, 1.0, 0.4891], ["C", 0.3333, 0.3333, 0.4891], ["C", 0.5, 0.6667, 0.4891], ["C", 0.5, 0.1667, 0.4891], ["C", 0.6667, 0.5, 0.4891], ["C", 0.8333, 0.8333, 0.4891], ["C", 0.6667, 1.0, 0.4891], ["C", 0.8333, 0.3333, 0.4891], ["C", 0.0, 0.6667, 0.4891], ["C", 0.0, 0.1667, 0.4891], ["Si", 0.1667, 0.5, 0.4509], ["Si", 0.3333, 0.8333, 0.4509], ["Si", 0.1667, 1.0, 0.4509], ["Si", 0.3333, 0.3333, 0.4509], ["Si", 0.5, 0.6667, 0.4509], ["Si", 0.5, 0.1667, 0.4509], ["Si", 0.6667, 0.5, 0.4509], ["Si", 0.8333, 0.8333, 0.4509], ["Si", 0.6667, 1.0, 0.4509], ["Si", 0.8333, 0.3333, 0.4509], ["Si", 0.0, 0.6667, 0.4509], ["Si", 0.0, 0.1667, 0.4509], ["C", 0.1667, 0.6667, 0.4382], ["C", 0.3333, 0.0, 0.4382], ["C", 0.1667, 0.1667, 0.4382], ["C", 0.3333, 0.5, 0.4382], ["C", 0.5, 0.8333, 0.4382], ["C", 0.5, 0.3333, 0.4382], ["C", 0.6667, 0.6667, 0.4382], ["C", 0.8333, 0.0, 0.4382], ["C", 0.6667, 0.1667, 0.4382], ["C", 0.8333, 0.5, 0.4382], ["C", 0.0, 0.8333, 0.4382], ["C", 0.0, 0.3333, 0.4382], ["Si", 0.1667, 0.6667, 0.4001], ["Si", 0.3333, 0.0, 0.4001], ["Si", 0.1667, 0.1667, 0.4001], ["Si", 0.3333, 0.5, 0.4001], ["Si", 0.5, 0.8333, 0.4001], ["Si", 0.5, 0.3333, 0.4001], ["Si", 0.6667, 0.6667, 0.4001], ["Si", 0.8333, 0.0, 0.4001], ["Si", 0.6667, 0.1667, 0.4001], ["Si", 0.8333, 0.5, 0.4001], ["Si", 0.0, 0.8333, 0.4001], ["Si", 0.0, 0.3333, 0.4001], ["C", 1.0, 0.5, 0.3876], ["C", 0.1667, 0.8333, 0.3876], ["C", 0.0, 0.0, 0.3876], ["C", 0.1667, 0.3333, 0.3876], ["C", 0.3333, 0.6667, 0.3876], ["C", 0.3333, 0.1667, 0.3876], ["C", 0.5, 0.5, 0.3876], ["C", 0.6667, 0.8333, 0.3876], ["C", 0.5, 1.0, 0.3876], ["C", 0.6667, 0.3333, 0.3876], ["C", 0.8333, 0.6667, 0.3876], ["C", 0.8333, 0.1667, 0.3876], ["Si", 1.0, 0.5, 0.3494], ["Si", 0.1667, 0.8333, 0.3494], ["Si", 0.0, 0.0, 0.3494], ["Si", 0.1667, 0.3333, 0.3494], ["Si", 0.3333, 0.6667, 0.3494], ["Si", 0.3333, 0.1667, 0.3494], ["Si", 0.5, 0.5, 0.3494], ["Si", 0.6667, 0.8333, 0.3494], ["Si", 0.5, 1.0, 0.3494], ["Si", 0.6667, 0.3333, 0.3494], ["Si", 0.8333, 0.6667, 0.3494], ["Si", 0.8333, 0.1667, 0.3494], ["C", 0.1667, 0.6667, 0.3367], ["C", 0.3333, 0.0, 0.3367], ["C", 0.1667, 0.1667, 0.3367], ["C", 0.3333, 0.5, 0.3367], ["C", 0.5, 0.8333, 0.3367], ["C", 0.5, 0.3333, 0.3367], ["C", 0.6667, 0.6667, 0.3367], ["C", 0.8333, 0.0, 0.3367], ["C", 0.6667, 0.1667, 0.3367], ["C", 0.8333, 0.5, 0.3367], ["C", 0.0, 0.8333, 0.3367], ["C", 0.0, 0.3333, 0.3367], ["H", 0.1667, 0.6667, 0.3151], ["H", 0.3333, 0.0, 0.3151], ["H", 0.1667, 0.1667, 0.3151], ["H", 0.3333, 0.5, 0.3151], ["H", 0.5, 0.8333, 0.3151], ["H", 0.5, 0.3333, 0.3151], ["H", 0.6667, 0.6667, 0.3151], ["H", 0.8333, 0.0, 0.3151], ["H", 0.6667, 0.1667, 0.3151], ["H", 0.8333, 0.5, 0.3151], ["H", 0.0, 0.8333, 0.3151], ["H", 0.0, 0.3333, 0.3151], ["Si", 0.003, 0.5028, 0.9979], ["Si", 0.1633, 0.8354, 0.0011], ["Si", 0.9973, 0.0003, 0.0103], ["Si", 0.1676, 0.3367, 0.9981], ["Si", 0.3332, 0.673, 0.001], ["Si", 0.3338, 0.1666, 0.9981], ["Si", 0.5016, 0.5062, 0.9992], ["Si", 0.6643, 0.835, 0.0004], ["Si", 0.4978, 0.0013, 0.9996], ["Si", 0.6685, 0.3346, 0.9974], ["Si", 0.8249, 0.6654, 0.9999], ["Si", 0.8428, 0.1698, 0.9988], ["C", 0.1652, 0.6697, 0.0132], ["C", 0.3322, 0.0019, 0.0128], ["C", 0.1667, 0.1681, 0.0124], ["C", 0.3329, 0.503, 0.012], ["C", 0.5007, 0.8375, 0.0133], ["C", 0.4996, 0.335, 0.0112], ["C", 0.6646, 0.6697, 0.0136], ["C", 0.8306, 0.0002, 0.014], ["C", 0.6695, 0.1671, 0.011], ["C", 0.8339, 0.5021, 0.0115], ["C", 0.9956, 0.8314, 0.0134], ["C", 0.0032, 0.337, 0.0123], ["Si", 0.1664, 0.6667, 0.0507], ["Si", 0.3341, 0.0007, 0.0506], ["Si", 0.1683, 0.1686, 0.0513], ["Si", 0.333, 0.5006, 0.0502], ["Si", 0.4999, 0.8339, 0.0509], ["Si", 0.5005, 0.3336, 0.0497], ["Si", 0.6655, 0.6663, 0.0509], ["Si", 0.8316, 0.0002, 0.052], ["Si", 0.6674, 0.1674, 0.0497], ["Si", 0.8329, 0.4995, 0.0498], ["Si", 0.9991, 0.8314, 0.0519], ["Si", 0.0006, 0.3349, 0.0501], ["C", 0.1667, 0.5, 0.0633], ["C", 0.3333, 0.8333, 0.0633], ["C", 0.1667, 1.0, 0.0633], ["C", 0.3333, 0.3333, 0.0633], ["C", 0.5, 0.6667, 0.0633], ["C", 0.5, 0.1667, 0.0633], ["C", 0.6667, 0.5, 0.0633], ["C", 0.8333, 0.8333, 0.0633], ["C", 0.6667, 1.0, 0.0633], ["C", 0.8333, 0.3333, 0.0633], ["C", 0.0, 0.6667, 0.0633], ["C", 0.0, 0.1667, 0.0633], ["Si", 0.1667, 0.5, 0.1015], ["Si", 0.3333, 0.8333, 0.1015], ["Si", 0.1667, 1.0, 0.1015], ["Si", 0.3333, 0.3333, 0.1015], ["Si", 0.5, 0.6667, 0.1015], ["Si", 0.5, 0.1667, 0.1015], ["Si", 0.6667, 0.5, 0.1015], ["Si", 0.8333, 0.8333, 0.1015], ["Si", 0.6667, 1.0, 0.1015], ["Si", 0.8333, 0.3333, 0.1015], ["Si", 0.0, 0.6667, 0.1015], ["Si", 0.0, 0.1667, 0.1015], ["C", 0.1667, 0.6667, 0.1142], ["C", 0.3333, 0.0, 0.1142], ["C", 0.1667, 0.1667, 0.1142], ["C", 0.3333, 0.5, 0.1142], ["C", 0.5, 0.8333, 0.1142], ["C", 0.5, 0.3333, 0.1142], ["C", 0.6667, 0.6667, 0.1142], ["C", 0.8333, 0.0, 0.1142], ["C", 0.6667, 0.1667, 0.1142], ["C", 0.8333, 0.5, 0.1142], ["C", 0.0, 0.8333, 0.1142], ["C", 0.0, 0.3333, 0.1142], ["Si", 0.1667, 0.6667, 0.1523], ["Si", 0.3333, 0.0, 0.1523], ["Si", 0.1667, 0.1667, 0.1523], ["Si", 0.3333, 0.5, 0.1523], ["Si", 0.5, 0.8333, 0.1523], ["Si", 0.5, 0.3333, 0.1523], ["Si", 0.6667, 0.6667, 0.1523], ["Si", 0.8333, 0.0, 0.1523], ["Si", 0.6667, 0.1667, 0.1523], ["Si", 0.8333, 0.5, 0.1523], ["Si", 0.0, 0.8333, 0.1523], ["Si", 0.0, 0.3333, 0.1523], ["C", 1.0, 0.5, 0.1648], ["C", 0.1667, 0.8333, 0.1648], ["C", 0.0, 0.0, 0.1648], ["C", 0.1667, 0.3333, 0.1648], ["C", 0.3333, 0.6667, 0.1648], ["C", 0.3333, 0.1667, 0.1648], ["C", 0.5, 0.5, 0.1648], ["C", 0.6667, 0.8333, 0.1648], ["C", 0.5, 1.0, 0.1648], ["C", 0.6667, 0.3333, 0.1648], ["C", 0.8333, 0.6667, 0.1648], ["C", 0.8333, 0.1667, 0.1648], ["Si", 1.0, 0.5, 0.203], ["Si", 0.1667, 0.8333, 0.203], ["Si", 0.0, 0.0, 0.203], ["Si", 0.1667, 0.3333, 0.203], ["Si", 0.3333, 0.6667, 0.203], ["Si", 0.3333, 0.1667, 0.203], ["Si", 0.5, 0.5, 0.203], ["Si", 0.6667, 0.8333, 0.203], ["Si", 0.5, 1.0, 0.203], ["Si", 0.6667, 0.3333, 0.203], ["Si", 0.8333, 0.6667, 0.203], ["Si", 0.8333, 0.1667, 0.203], ["C", 0.1667, 0.6667, 0.2157], ["C", 0.3333, 0.0, 0.2157], ["C", 0.1667, 0.1667, 0.2157], ["C", 0.3333, 0.5, 0.2157], ["C", 0.5, 0.8333, 0.2157], ["C", 0.5, 0.3333, 0.2157], ["C", 0.6667, 0.6667, 0.2157], ["C", 0.8333, 0.0, 0.2157], ["C", 0.6667, 0.1667, 0.2157], ["C", 0.8333, 0.5, 0.2157], ["C", 0.0, 0.8333, 0.2157], ["C", 0.0, 0.3333, 0.2157], ["H", 0.1667, 0.6667, 0.2373], ["H", 0.3333, 0.0, 0.2373], ["H", 0.1667, 0.1667, 0.2373], ["H", 0.3333, 0.5, 0.2373], ["H", 0.5, 0.8333, 0.2373], ["H", 0.5, 0.3333, 0.2373], ["H", 0.6667, 0.6667, 0.2373], ["H", 0.8333, 0.0, 0.2373], ["H", 0.6667, 0.1667, 0.2373], ["H", 0.8333, 0.5, 0.2373], ["H", 0.0, 0.8333, 0.2373], ["H", 0.0, 0.3333, 0.2373], ["Ga", 0.3078, 0.8409, 0.9518], ["Ga", 0.7029, 0.0119, 0.7529], ["O", 0.6478, 0.3375, 0.5856], ["O", 0.189, 0.8606, 0.5851], ["Ga", 0.632, 0.959, 0.8648], ["O", 0.5027, 0.4983, 0.5859], ["O", 0.1254, 0.0201, 0.7806], ["O", 0.2422, 0.8179, 0.7764], ["Ba", 0.5013, 0.3472, 0.9325], ["Ga", 0.4894, 0.8458, 0.6131], ["Ga", 0.3822, 0.4162, 0.783], ["O", 0.8531, 0.1378, 0.7752], ["Ga", 0.3467, 0.9062, 0.7442], ["Ba", 0.8752, 0.9616, 0.8073], ["Ba", 0.0782, 0.3126, 0.6688], ["O", 0.4708, 0.774, 0.8688], ["O", 0.3584, 0.068, 0.7273], ["O", 0.5337, 0.6323, 0.9187], ["Ga", 0.825, 0.9868, 0.6086], ["O", 0.534, 0.0333, 0.7619], ["O", 0.4925, 0.6825, 0.6298], ["O", 0.6713, 0.8484, 0.9678], ["O", 0.5587, 0.0823, 0.8774], ["O", 0.8416, 0.8173, 0.9234], ["Ba", 0.0044, 0.7409, 0.6211], ["O", 0.9933, 0.34, 0.7194], ["O", 0.0683, 0.0092, 0.8865], ["O", 0.7378, 0.7602, 0.8668], ["Ga", 0.5449, 0.6569, 0.8816], ["O", 0.4779, 0.9912, 0.9663], ["Ga", 0.6747, 0.7115, 0.9459], ["O", 0.6554, 0.8315, 0.7656], ["Ba", 0.6957, 0.118, 0.9331], ["O", 0.8293, 0.1411, 0.5852], ["O", 0.6977, 0.3305, 0.7337], ["O", 0.5923, 0.4957, 0.6337], ["O", 0.4875, 0.9895, 0.5865], ["O", 0.5168, 0.5305, 0.9667], ["O", 0.3349, 0.6956, 0.9684], ["Ba", 0.6802, 0.1975, 0.8045], ["O", 0.9739, 0.1248, 0.6325], ["Ga", 0.0728, 0.8291, 0.7757], ["Ba", 0.7491, 0.5122, 0.6761], ["Ba", 0.7018, 0.5639, 0.8348], ["O", 0.4804, 0.185, 0.6294], ["O", 0.1258, 0.5086, 0.6367], ["O", 0.4562, 0.2676, 0.7759], ["Ga", 0.1407, 0.1556, 0.6123], ["O", 0.7545, 0.3629, 0.8443], ["O", 0.3272, 0.666, 0.5863], ["Ga", 0.1632, 0.5029, 0.6016], ["Ga", 0.3382, 0.0125, 0.6094], ["O", 0.3228, 0.7561, 0.7239], ["O", 0.1788, 0.0149, 0.6284], ["Ba", 0.2432, 0.2449, 0.8566], ["O", 0.3315, 0.1776, 0.5856], ["O", 0.7248, 0.0551, 0.7172], ["O", 0.3032, 0.4635, 0.7553], ["Ba", 0.2847, 0.9021, 0.872], ["Ga", 0.5188, 0.1967, 0.7461], ["Ba", 0.9347, 0.6134, 0.9301], ["Ga", 0.4957, 0.3347, 0.6072], ["O", 0.7283, 0.3627, 0.9069], ["O", 0.3683, 0.5008, 0.6798], ["O", 0.0174, 0.722, 0.6809], ["O", 0.7864, 0.0258, 0.8883], ["O", 0.4603, 0.4685, 0.8702], ["Ga", 0.2938, 0.1353, 0.7991], ["Ga", 0.8683, 0.9055, 0.8899], ["O", 0.6665, 0.9801, 0.6293], ["O", 0.1513, 0.8403, 0.9683], ["O", 0.3504, 0.8738, 0.6323], ["O", 0.8056, 0.6602, 0.5856], ["Ga", 0.798, 0.2535, 0.7111], ["Ba", 0.734, 0.6168, 0.7575], ["O", 0.8161, 0.6789, 0.9675], ["O", 0.8695, 0.1537, 0.9675], ["O", 0.0184, 0.5095, 0.9658], ["Ba", 0.0936, 0.5517, 0.7477], ["O", 0.9116, 0.7293, 0.7974], ["Ga", 0.4177, 0.5002, 0.6443], ["O", 0.7943, 0.2996, 0.6763], ["Ba", 0.7562, 0.251, 0.6227], ["O", 0.804, 0.8132, 0.6287], ["O", 0.0027, 0.5018, 0.5859], ["O", 0.3189, 0.1578, 0.9658], ["Ba", 0.4569, 0.7633, 0.8013], ["O", 0.2474, 0.2829, 0.8064], ["Ba", 0.4856, 0.6512, 0.7201], ["Ga", 0.9705, 0.8176, 0.7066], ["O", 0.9983, 0.0127, 0.5861], ["O", 0.1628, 0.3366, 0.5867], ["Ba", 0.2534, 0.5238, 0.9321], ["O", 0.3338, 0.0859, 0.8314], ["O", 0.6607, 0.9807, 0.8282], ["O", 0.2919, 0.3109, 0.6337], ["O", 0.5363, 0.5687, 0.7984], ["Ba", 0.7774, 0.9301, 0.6713], ["Ba", 0.0588, 0.0529, 0.9451], ["Ba", 0.3054, 0.1151, 0.6708], ["O", 0.0383, 0.0118, 0.7004], ["Ba", 0.0828, 0.1764, 0.7418], ["O", 0.6703, 0.3311, 0.965], ["Ba", 0.2539, 0.7105, 0.6702], ["Ga", 0.6867, 0.2764, 0.8753], ["O", 0.7619, 0.714, 0.708], ["Ga", 0.6541, 0.6665, 0.6081], ["O", 0.2441, 0.7814, 0.9182], ["O", 0.1776, 0.3275, 0.966], ["O", 0.004, 0.7583, 0.7412], ["O", 0.659, 0.8266, 0.5852]]}, "structure_after_r2scan": {"lattice_angstrom": [[9.228, 5.328, 0.0], [-9.228, 5.328, 0.0], [0.0, 0.0, 49.609]], "sites_fractional": [["Si", 0.9979, 0.499, 0.5525], ["Si", 0.1701, 0.8369, 0.5524], ["Si", 0.9986, 0.9987, 0.5524], ["Si", 0.164, 0.3311, 0.5527], ["Si", 0.3321, 0.6669, 0.5525], ["Si", 0.3325, 0.1675, 0.5516], ["Si", 0.4984, 0.4981, 0.5522], ["Si", 0.6643, 0.83, 0.5514], ["Si", 0.499, 0.9987, 0.5529], ["Si", 0.6639, 0.3329, 0.5527], ["Si", 0.8276, 0.6634, 0.5528], ["Si", 0.8319, 0.1602, 0.5527], ["C", 0.1658, 0.6668, 0.5399], ["C", 0.3353, 0.0026, 0.5394], ["C", 0.165, 0.1658, 0.54], ["C", 0.3313, 0.4989, 0.5403], ["C", 0.4985, 0.8325, 0.5399], ["C", 0.4982, 0.3329, 0.5393], ["C", 0.6632, 0.6642, 0.5392], ["C", 0.8317, 0.9956, 0.5392], ["C", 0.6663, 0.1658, 0.5406], ["C", 0.8318, 0.4988, 0.5401], ["C", 0.9986, 0.8313, 0.5406], ["C", 0.9978, 0.3311, 0.5402], ["Si", 0.1664, 0.6666, 0.5019], ["Si", 0.334, 0.0007, 0.5016], ["Si", 0.1662, 0.1666, 0.5017], ["Si", 0.3328, 0.4997, 0.5019], ["Si", 0.4995, 0.8331, 0.5017], ["Si", 0.4997, 0.3332, 0.5016], ["Si", 0.666, 0.6661, 0.5015], ["Si", 0.8331, 0.999, 0.5016], ["Si", 0.6666, 0.1665, 0.5022], ["Si", 0.8332, 0.4997, 0.502], ["Si", 0.9995, 0.8327, 0.5022], ["Si", 0.9995, 0.3328, 0.502], ["C", 0.1667, 0.5, 0.4891], ["C", 0.3333, 0.8333, 0.4891], ["C", 0.1667, 1.0, 0.4891], ["C", 0.3333, 0.3333, 0.4891], ["C", 0.5, 0.6667, 0.4891], ["C", 0.5, 0.1667, 0.4891], ["C", 0.6667, 0.5, 0.4891], ["C", 0.8333, 0.8333, 0.4891], ["C", 0.6667, 1.0, 0.4891], ["C", 0.8333, 0.3333, 0.4891], ["C", 0.0, 0.6667, 0.4891], ["C", 0.0, 0.1667, 0.4891], ["Si", 0.1667, 0.5, 0.4509], ["Si", 0.3333, 0.8333, 0.4509], ["Si", 0.1667, 1.0, 0.4509], ["Si", 0.3333, 0.3333, 0.4509], ["Si", 0.5, 0.6667, 0.4509], ["Si", 0.5, 0.1667, 0.4509], ["Si", 0.6667, 0.5, 0.4509], ["Si", 0.8333, 0.8333, 0.4509], ["Si", 0.6667, 1.0, 0.4509], ["Si", 0.8333, 0.3333, 0.4509], ["Si", 0.0, 0.6667, 0.4509], ["Si", 0.0, 0.1667, 0.4509], ["C", 0.1667, 0.6667, 0.4382], ["C", 0.3333, 0.0, 0.4382], ["C", 0.1667, 0.1667, 0.4382], ["C", 0.3333, 0.5, 0.4382], ["C", 0.5, 0.8333, 0.4382], ["C", 0.5, 0.3333, 0.4382], ["C", 0.6667, 0.6667, 0.4382], ["C", 0.8333, 0.0, 0.4382], ["C", 0.6667, 0.1667, 0.4382], ["C", 0.8333, 0.5, 0.4382], ["C", 0.0, 0.8333, 0.4382], ["C", 0.0, 0.3333, 0.4382], ["Si", 0.1667, 0.6667, 0.4001], ["Si", 0.3333, 0.0, 0.4001], ["Si", 0.1667, 0.1667, 0.4001], ["Si", 0.3333, 0.5, 0.4001], ["Si", 0.5, 0.8333, 0.4001], ["Si", 0.5, 0.3333, 0.4001], ["Si", 0.6667, 0.6667, 0.4001], ["Si", 0.8333, 0.0, 0.4001], ["Si", 0.6667, 0.1667, 0.4001], ["Si", 0.8333, 0.5, 0.4001], ["Si", 0.0, 0.8333, 0.4001], ["Si", 0.0, 0.3333, 0.4001], ["C", 1.0, 0.5, 0.3876], ["C", 0.1667, 0.8333, 0.3876], ["C", 0.0, 0.0, 0.3876], ["C", 0.1667, 0.3333, 0.3876], ["C", 0.3333, 0.6667, 0.3876], ["C", 0.3333, 0.1667, 0.3876], ["C", 0.5, 0.5, 0.3876], ["C", 0.6667, 0.8333, 0.3876], ["C", 0.5, 1.0, 0.3876], ["C", 0.6667, 0.3333, 0.3876], ["C", 0.8333, 0.6667, 0.3876], ["C", 0.8333, 0.1667, 0.3876], ["Si", 1.0, 0.5, 0.3494], ["Si", 0.1667, 0.8333, 0.3494], ["Si", 0.0, 0.0, 0.3494], ["Si", 0.1667, 0.3333, 0.3494], ["Si", 0.3333, 0.6667, 0.3494], ["Si", 0.3333, 0.1667, 0.3494], ["Si", 0.5, 0.5, 0.3494], ["Si", 0.6667, 0.8333, 0.3494], ["Si", 0.5, 1.0, 0.3494], ["Si", 0.6667, 0.3333, 0.3494], ["Si", 0.8333, 0.6667, 0.3494], ["Si", 0.8333, 0.1667, 0.3494], ["C", 0.1667, 0.6667, 0.3367], ["C", 0.3333, 0.0, 0.3367], ["C", 0.1667, 0.1667, 0.3367], ["C", 0.3333, 0.5, 0.3367], ["C", 0.5, 0.8333, 0.3367], ["C", 0.5, 0.3333, 0.3367], ["C", 0.6667, 0.6667, 0.3367], ["C", 0.8333, 0.0, 0.3367], ["C", 0.6667, 0.1667, 0.3367], ["C", 0.8333, 0.5, 0.3367], ["C", 0.0, 0.8333, 0.3367], ["C", 0.0, 0.3333, 0.3367], ["H", 0.1667, 0.6667, 0.3151], ["H", 0.3333, 0.0, 0.3151], ["H", 0.1667, 0.1667, 0.3151], ["H", 0.3333, 0.5, 0.3151], ["H", 0.5, 0.8333, 0.3151], ["H", 0.5, 0.3333, 0.3151], ["H", 0.6667, 0.6667, 0.3151], ["H", 0.8333, 0.0, 0.3151], ["H", 0.6667, 0.1667, 0.3151], ["H", 0.8333, 0.5, 0.3151], ["H", 0.0, 0.8333, 0.3151], ["H", 0.0, 0.3333, 0.3151], ["Si", 0.0048, 0.5016, 0.9983], ["Si", 0.1652, 0.8345, 0.0009], ["Si", 0.9985, 0.9997, 0.0099], ["Si", 0.1684, 0.3363, 0.9981], ["Si", 0.3344, 0.6714, 0.0012], ["Si", 0.3364, 0.1664, 0.9982], ["Si", 0.5022, 0.5044, 0.9991], ["Si", 0.6661, 0.8339, 0.0001], ["Si", 0.4994, 0.0002, 0.9997], ["Si", 0.6715, 0.3331, 0.9978], ["Si", 0.8269, 0.663, 0.0001], ["Si", 0.8441, 0.1688, 0.9991], ["C", 0.1668, 0.6692, 0.0131], ["C", 0.3336, 0.0011, 0.0126], ["C", 0.1683, 0.1676, 0.0121], ["C", 0.3341, 0.5019, 0.0119], ["C", 0.5023, 0.8364, 0.0131], ["C", 0.502, 0.3346, 0.0111], ["C", 0.6661, 0.6683, 0.0132], ["C", 0.8317, 0.9989, 0.014], ["C", 0.6706, 0.1656, 0.0111], ["C", 0.8356, 0.5007, 0.0117], ["C", 0.9971, 0.8308, 0.013], ["C", 0.004, 0.336, 0.0124], ["Si", 0.1667, 0.6667, 0.0507], ["Si", 0.3343, 0.0004, 0.0506], ["Si", 0.168, 0.1681, 0.0513], ["Si", 0.3331, 0.5004, 0.0502], ["Si", 0.5003, 0.8337, 0.0508], ["Si", 0.5009, 0.3334, 0.0497], ["Si", 0.6657, 0.6661, 0.0508], ["Si", 0.8317, 0.9997, 0.052], ["Si", 0.6676, 0.1668, 0.0498], ["Si", 0.8332, 0.4993, 0.0499], ["Si", 0.9992, 0.8314, 0.0519], ["Si", 0.0008, 0.3346, 0.0502], ["C", 0.1667, 0.5, 0.0633], ["C", 0.3333, 0.8333, 0.0633], ["C", 0.1667, 1.0, 0.0633], ["C", 0.3333, 0.3333, 0.0633], ["C", 0.5, 0.6667, 0.0633], ["C", 0.5, 0.1667, 0.0633], ["C", 0.6667, 0.5, 0.0633], ["C", 0.8333, 0.8333, 0.0633], ["C", 0.6667, 1.0, 0.0633], ["C", 0.8333, 0.3333, 0.0633], ["C", 0.0, 0.6667, 0.0633], ["C", 0.0, 0.1667, 0.0633], ["Si", 0.1667, 0.5, 0.1015], ["Si", 0.3333, 0.8333, 0.1015], ["Si", 0.1667, 1.0, 0.1015], ["Si", 0.3333, 0.3333, 0.1015], ["Si", 0.5, 0.6667, 0.1015], ["Si", 0.5, 0.1667, 0.1015], ["Si", 0.6667, 0.5, 0.1015], ["Si", 0.8333, 0.8333, 0.1015], ["Si", 0.6667, 1.0, 0.1015], ["Si", 0.8333, 0.3333, 0.1015], ["Si", 0.0, 0.6667, 0.1015], ["Si", 0.0, 0.1667, 0.1015], ["C", 0.1667, 0.6667, 0.1142], ["C", 0.3333, 0.0, 0.1142], ["C", 0.1667, 0.1667, 0.1142], ["C", 0.3333, 0.5, 0.1142], ["C", 0.5, 0.8333, 0.1142], ["C", 0.5, 0.3333, 0.1142], ["C", 0.6667, 0.6667, 0.1142], ["C", 0.8333, 0.0, 0.1142], ["C", 0.6667, 0.1667, 0.1142], ["C", 0.8333, 0.5, 0.1142], ["C", 0.0, 0.8333, 0.1142], ["C", 0.0, 0.3333, 0.1142], ["Si", 0.1667, 0.6667, 0.1523], ["Si", 0.3333, 0.0, 0.1523], ["Si", 0.1667, 0.1667, 0.1523], ["Si", 0.3333, 0.5, 0.1523], ["Si", 0.5, 0.8333, 0.1523], ["Si", 0.5, 0.3333, 0.1523], ["Si", 0.6667, 0.6667, 0.1523], ["Si", 0.8333, 0.0, 0.1523], ["Si", 0.6667, 0.1667, 0.1523], ["Si", 0.8333, 0.5, 0.1523], ["Si", 0.0, 0.8333, 0.1523], ["Si", 0.0, 0.3333, 0.1523], ["C", 1.0, 0.5, 0.1648], ["C", 0.1667, 0.8333, 0.1648], ["C", 0.0, 0.0, 0.1648], ["C", 0.1667, 0.3333, 0.1648], ["C", 0.3333, 0.6667, 0.1648], ["C", 0.3333, 0.1667, 0.1648], ["C", 0.5, 0.5, 0.1648], ["C", 0.6667, 0.8333, 0.1648], ["C", 0.5, 1.0, 0.1648], ["C", 0.6667, 0.3333, 0.1648], ["C", 0.8333, 0.6667, 0.1648], ["C", 0.8333, 0.1667, 0.1648], ["Si", 1.0, 0.5, 0.203], ["Si", 0.1667, 0.8333, 0.203], ["Si", 0.0, 0.0, 0.203], ["Si", 0.1667, 0.3333, 0.203], ["Si", 0.3333, 0.6667, 0.203], ["Si", 0.3333, 0.1667, 0.203], ["Si", 0.5, 0.5, 0.203], ["Si", 0.6667, 0.8333, 0.203], ["Si", 0.5, 1.0, 0.203], ["Si", 0.6667, 0.3333, 0.203], ["Si", 0.8333, 0.6667, 0.203], ["Si", 0.8333, 0.1667, 0.203], ["C", 0.1667, 0.6667, 0.2157], ["C", 0.3333, 0.0, 0.2157], ["C", 0.1667, 0.1667, 0.2157], ["C", 0.3333, 0.5, 0.2157], ["C", 0.5, 0.8333, 0.2157], ["C", 0.5, 0.3333, 0.2157], ["C", 0.6667, 0.6667, 0.2157], ["C", 0.8333, 0.0, 0.2157], ["C", 0.6667, 0.1667, 0.2157], ["C", 0.8333, 0.5, 0.2157], ["C", 0.0, 0.8333, 0.2157], ["C", 0.0, 0.3333, 0.2157], ["H", 0.1667, 0.6667, 0.2373], ["H", 0.3333, 0.0, 0.2373], ["H", 0.1667, 0.1667, 0.2373], ["H", 0.3333, 0.5, 0.2373], ["H", 0.5, 0.8333, 0.2373], ["H", 0.5, 0.3333, 0.2373], ["H", 0.6667, 0.6667, 0.2373], ["H", 0.8333, 0.0, 0.2373], ["H", 0.6667, 0.1667, 0.2373], ["H", 0.8333, 0.5, 0.2373], ["H", 0.0, 0.8333, 0.2373], ["H", 0.0, 0.3333, 0.2373], ["Ga", 0.3117, 0.837, 0.9523], ["Ga", 0.7154, 0.9962, 0.7536], ["O", 0.6513, 0.3337, 0.5853], ["O", 0.1903, 0.8572, 0.5847], ["Ga", 0.6557, 0.9459, 0.8647], ["O", 0.5052, 0.4947, 0.5857], ["O", 0.1373, 0.9965, 0.7797], ["O", 0.2531, 0.7945, 0.7765], ["Ba", 0.5181, 0.343, 0.9336], ["Ga", 0.4915, 0.8389, 0.6123], ["Ga", 0.3986, 0.3896, 0.7831], ["O", 0.8625, 0.1217, 0.7759], ["Ga", 0.3564, 0.883, 0.7444], ["Ba", 0.8925, 0.9514, 0.807], ["Ba", 0.0837, 0.3083, 0.6676], ["O", 0.4954, 0.7633, 0.8718], ["O", 0.369, 0.0428, 0.7267], ["O", 0.565, 0.6203, 0.9181], ["Ga", 0.8272, 0.9819, 0.6076], ["O", 0.5434, 0.012, 0.7622], ["O", 0.4936, 0.6738, 0.6295], ["O", 0.6749, 0.8449, 0.9672], ["O", 0.5841, 0.0755, 0.8742], ["O", 0.8612, 0.8261, 0.924], ["Ba", 0.0076, 0.7329, 0.6204], ["O", 0.0011, 0.3182, 0.7197], ["O", 0.0954, 0.0165, 0.8863], ["O", 0.7701, 0.7608, 0.8666], ["Ga", 0.5793, 0.6501, 0.8816], ["O", 0.4813, 0.9901, 0.9661], ["Ga", 0.693, 0.7123, 0.9466], ["O", 0.6734, 0.8144, 0.7651], ["Ba", 0.6998, 0.1036, 0.9339], ["O", 0.8298, 0.1369, 0.5849], ["O", 0.7044, 0.3117, 0.733], ["O", 0.5974, 0.4885, 0.6333], ["O", 0.4894, 0.9868, 0.5862], ["O", 0.5156, 0.5269, 0.9663], ["O", 0.3383, 0.6929, 0.9684], ["Ba", 0.6588, 0.16, 0.8085], ["O", 0.9765, 0.1186, 0.6321], ["Ga", 0.0838, 0.8049, 0.775], ["Ba", 0.759, 0.4959, 0.6746], ["Ba", 0.7339, 0.5557, 0.8349], ["O", 0.4824, 0.1792, 0.6286], ["O", 0.1282, 0.5052, 0.6363], ["O", 0.4631, 0.2434, 0.7744], ["Ga", 0.1439, 0.1505, 0.6116], ["O", 0.7903, 0.3537, 0.8439], ["O", 0.3298, 0.6645, 0.5861], ["Ga", 0.1658, 0.5002, 0.6012], ["Ga", 0.3398, 0.006, 0.6084], ["O", 0.3351, 0.7327, 0.7247], ["O", 0.1803, 0.0087, 0.6277], ["Ba", 0.2833, 0.2331, 0.857], ["O", 0.3324, 0.1747, 0.5853], ["O", 0.732, 0.0372, 0.7177], ["O", 0.3214, 0.4438, 0.7561], ["Ba", 0.3164, 0.8807, 0.8715], ["Ga", 0.5295, 0.1722, 0.7454], ["Ba", 0.9497, 0.6119, 0.9309], ["Ga", 0.4996, 0.3296, 0.6062], ["O", 0.7492, 0.3517, 0.9067], ["O", 0.3744, 0.4943, 0.6794], ["O", 0.0253, 0.7073, 0.6796], ["O", 0.8142, 0.0291, 0.8869], ["O", 0.4965, 0.4659, 0.8683], ["Ga", 0.3048, 0.11, 0.7981], ["Ga", 0.8969, 0.9095, 0.8901], ["O", 0.6681, 0.9718, 0.6291], ["O", 0.1543, 0.838, 0.9677], ["O", 0.3528, 0.8682, 0.6318], ["O", 0.8078, 0.657, 0.5853], ["Ga", 0.8064, 0.2351, 0.7112], ["Ba", 0.7465, 0.5897, 0.7567], ["O", 0.8191, 0.67, 0.9672], ["O", 0.8727, 0.1518, 0.9678], ["O", 0.0225, 0.5082, 0.9661], ["Ba", 0.11, 0.5262, 0.7486], ["O", 0.9244, 0.7058, 0.7967], ["Ga", 0.4247, 0.4924, 0.644], ["O", 0.8018, 0.2818, 0.6764], ["Ba", 0.7549, 0.2401, 0.6223], ["O", 0.8072, 0.8073, 0.628], ["O", 0.0056, 0.5001, 0.5857], ["O", 0.3249, 0.1591, 0.9656], ["Ba", 0.4728, 0.733, 0.7988], ["O", 0.2609, 0.2577, 0.8067], ["Ba", 0.5018, 0.6337, 0.7195], ["Ga", 0.9798, 0.7974, 0.7063], ["O", 0.9993, 0.0097, 0.5857], ["O", 0.1643, 0.3338, 0.5865], ["Ba", 0.29, 0.527, 0.9328], ["O", 0.3681, 0.0688, 0.8287], ["O", 0.6669, 0.9474, 0.8277], ["O", 0.2926, 0.3047, 0.6338], ["O", 0.5564, 0.5408, 0.7981], ["Ba", 0.789, 0.9221, 0.67], ["Ba", 0.0686, 0.0604, 0.9467], ["Ba", 0.311, 0.1031, 0.6692], ["O", 0.0454, 0.9914, 0.7009], ["Ba", 0.0918, 0.1546, 0.7407], ["O", 0.6785, 0.327, 0.9653], ["Ba", 0.2669, 0.7037, 0.6696], ["Ga", 0.7208, 0.2692, 0.8751], ["O", 0.7718, 0.692, 0.708], ["Ga", 0.6569, 0.6615, 0.6074], ["O", 0.2618, 0.7786, 0.9179], ["O", 0.18, 0.3282, 0.9658], ["O", 0.0182, 0.735, 0.7404], ["O", 0.6595, 0.8229, 0.585]]}, "definitions": "The barrier for holes is the channel's valence edge less the insulator's, and that for electrons is the insulator's conduction edge less the channel's. By our own rule, the glass's valence edge passes over one filled level for every 20 anions, which in oxides usually puts it 0.2 to 0.7 eV under the highest, and with nitrogen can put it further. Its conduction edge passes over up to as many empty levels that are spread over fewer than ten atoms.", "run_times": ["r²SCAN and HSE06 on the channel's crystal (8 atoms): 8 s on 16 vCPUs (Intel Xeon).", "melt, quench and vibrations of the glass with PET-MAD, 6 runs (108 atoms): 1,733 to 1,853 s each on 4 vCPUs (AMD EPYC).", "r²SCAN relaxation of the glass in the DFT code, 6 runs (108 atoms): 305 to 753 s each on 16 vCPUs (AMD EPYC, Intel Xeon).", "levels of the glass in the DFT code, once with HSE06 and twice with dielectric-dependent PBE0, 6 runs (108 atoms): 420 to 962 s each on 16 vCPUs (AMD EPYC, Intel Xeon).", "melt and quench of the insulator on the channel with PET-MAD, 10 runs (279 atoms): 776 to 3,261 s each on 16 vCPUs (AMD EPYC, Intel Xeon).", "r²SCAN relaxation of the stack in the DFT code, 10 runs (375 atoms): 189 to 953 s each on 16 vCPUs (AMD EPYC, Intel Xeon)."]}